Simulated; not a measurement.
{"formula": "PbCl3", "space_group": "Pmmn", "property": "optical response and colour of a metal", "method": {"name": "r²SCAN+rVV10", "program": "dft", "known_error": "In our tests on 21 metals, its reflectance near 633 nm missed the measured one by 4 percentage points in the median, but by 19 to 28 in copper, TiN and AuAl₂, and in an earlier test by 38 in VN."}, "notes": ["The spectrum is that of independent particles, without local fields or spin–orbit coupling. The free electrons' damping isn't calculated, but taken as 0.1 eV. The transitions between bands are smeared by 0.1 eV, and their lifetimes, which would smooth peaks and dips, are left out.", "The lowest plasmon is taken as the first energy at which ε₁ rises through zero with an ε₂ under 2, or under 5 if that zero is sharp. The strongest peak of energy loss can lie far higher."], "caution": "Some of these results are doubtful; see the notes after them.", "values": {"unscreened_plasma_energy_of_free_electrons_eV": 3.74, "least_unscreened_plasma_energy_over_polarisations_eV": 0.03, "polarisation_of_plasmon_and_onset": "along b", "lowest_plasmon_eV": 3.09, "interband_onset_eV": 4.71, "width_of_clear_window_above_plasmon_eV": 1.62, "reflectance_percent": {"450 nm": 32, "550 nm": 37, "633 nm": 39, "650 nm": 39}, "permittivity_at_633_nm": {"ε1": 0.79, "ε2": 0.37}, "interband_ε2": {"0.5 eV": 0.0, "0.75 eV": 0.0, "1 eV": 0.0, "1.25 eV": 0.02, "1.5 eV": 0.08, "2 eV": 0.19, "3 eV": 0.1, "5 eV": 3.8}, "colour_CIELAB": {"L*": 67, "a*": -1, "b*": 7, "C*": 7}, "sunlight_absorbed_by_an_opaque_piece_percent": 63, "daylight_through_a_10_nm_film_percent": 81, "width_of_hyperbolic_range_eV": 2.67, "absorption_of_a_small_sphere_in_water_um2_per_um3": {"400 to 700 nm": 27, "700 to 1350 nm": 0.64}, "mean_interband_ε2_from_800_to_2500_nm": 0.02}, "structure": {"origin_choice": 2, "cell": {"a": 4.38, "b": 5.304, "c": 9.266}, "sites": [["Pb", "2a", 0.25, 0.25, 0.1795], ["Cl", "2b", 0.25, 0.75, 0.039], ["Cl", "4e", 0.25, 0.0044, 0.6561]], "relaxed_in": "r²SCAN+rVV10", "starting_structure": "a calculated one from the Alexandria database"}, "ground_state": {"method": "r²SCAN+rVV10", "program": "dft", "energy_above_hull_meV_per_atom": 108, "magnetic_order": "none"}, "notes_on_the_results": {"notes": ["A reflectance is a flat surface's at normal incidence, and the colour is that of its mirror reflection in daylight. They and ε are means over polarisations. The film is free-standing, and the sunlight is AM1.5G. The sphere is far smaller than the wavelength, and a value for a range is a mean over photon energy.", "The crystal is so anisotropic that the film is calculated from the whole tensor of ε, and not from its mean. The film's value is the daylight that passes through flat grains which are much wider than the wavelength, averaged over all their orientations, for unpolarised light that falls face on. A single crystal 10 nm thick would pass 58 to 96%, depending on its orientation. A film whose grains are far smaller than its thickness would pass 74%, by Bruggeman's effective medium. We haven't tested either model of the grains against a measured film, and grains of a size between them can give a value outside both.", "The free electrons' plasma energy is 3.74 eV (0.1 along a, 6.5 along b and 0.0 along c). The plasmon is given for light polarised along b, where the crystal conducts best. With the transitions between bands, the lowest plasmon lies at 3.09 eV, where that polarisation's ε₁ rises through zero and ε₂, with the free electrons' part, is 0.33. By axis, the lowest plasmons are: none under 8 eV along a, 3.09 eV along b and 7.95 eV along c.", "Up to 8 eV, the mean ε₂ of the transitions between bands has local peaks of 0.19 at 2.1 eV and 10 at 6.5 eV. For light polarised along b, the ε₂ of the transitions between bands first reaches 1 at 4.71 eV. It stays under 1 from the plasmon up to 4.71 eV, which is a clear window of 1.62 eV.", "At 633 nm, by axis, ε is 4.7 + 0.06i along a, −6.6 + 1.0i along b and 4.3 + 0.03i along c. Depending on the polarisation, it reflects 14% along a, 90% along b and 12% along c, a contrast of 78 points.", "Between 0.5 and 5 eV, a small sphere of it in water absorbs with its most prominent peak at 2.34 eV, where its cross-section for each volume is 110 μm² per μm³ and ε is −3.5 + 0.75i for the polarisation that absorbs most. The sphere's plasmon needs ε₁ near −3.5 and a small ε₂.", "From 0.3 eV, the lowest energy that is looked at, to 2.97 eV the crystal is hyperbolic: ε₁ is negative for one polarisation and positive for another, and in both larger in size than ε₂. The loss matters least at 1.31 eV, where ε is 4.6 + 0.03i along a, −20 + 1.9i along b and 4.2 + 0.01i along c. Its upper end is set by the negative ε₁, and just beyond it ε is −0.38 + 0.39i along b.", "Local fields would change ε most for light polarised perpendicular to its layers. Its free electrons move almost only along one direction. Such a metal often opens a gap by a Peierls distortion, which needs a larger cell or less symmetry than the relaxation allows.", "The remaining notes are on the crystal's structure and ground state.", "In our runs, under 1% of the halogen-rich crystals that began from a measured structure were metals without moments. So the real crystal may distort, split its valences or take moments, and have a gap, though HSE06 seldom opened one in such a metal's own structure."]}, "run_times": {"this_property": ["r²SCAN+rVV10 single point with independent-particle optics (8 atoms, 280 k-points, 140-point k-mesh for the optics, 96 bands, k·p interpolation between the k-points): 62 s on 4 vCPUs (Intel Xeon)."]}}